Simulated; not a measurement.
{"material": "amorphous SiO₂/largely crystalline HfO₂ with an oxide layer of 75% Ga and 25% Nd", "family": "dipole layers between amorphous silica and largely crystalline hafnia", "design": {"dopant": "Ga", "codopant": "Nd", "share": 25}, "added_cations_1e14_per_cm2": {"Ga": 5.44, "Nd": 1.81}, "method": "Learned potentials made this structure. NEP89 quenched the two films, and PET-MAD relaxed them, and then, with every mass set to 25 u, melted the middle of the stack at 5000 K, held it at 3200 K for 4.5 ps, cooled it to 1400 K in 9 ps and then to 100 K, and relaxed it. r²SCAN in our DFT code at 500 eV (PAW, Γ point, dipole correction) then relaxed it for up to 12 steps, towards 0.12 eV/Å. Atoms tagged 0 stayed where the potentials put them, and those tagged 2 moved as one body. The undoped stacks' and crystalline oxides' values were calculated beforehand in our DFT code, with the same PAW files. A threshold shift is the vacuum step of a blank, which is the same stack with a layer of HfO₂, less this stack's. The learned potential is poor for open 4f shells, so it melted La in place of Nd, and only the DFT relaxation tells the two apart. There Nd is trivalent, with its 4f electrons held in the core, so their levels are left out of the gap.", "check_against_measurements": "This method missed its check: for six elements, differences between mean shifts were 0.32 V off, where 0.25 was allowed and predicting no change gives 0.44. That supports a large change's direction, and not its size. The other quantities are unchecked. No measured shift was compared for Ga. No measured shift was compared for Nd.", "limits": "There is no silicon channel, gate metal or fixed charge, and the layer was put at the interface by hand. The potentials have no explicit long-range electrostatics. PET-MAD's energies favour large dipoles more than r²SCAN's do, so it probably exaggerates differences between layers. The slab's free faces can set its gap. The melt's height is fixed by an assumed volume for each oxide, which the added thickness mostly repeats.", "note": "This is one small glass. Its step scatters from glass to glass by 0.6 to 1.2 V, depending on the layer, so only the mean of many is a prediction. A state's shares are as our DFT code divides it among the atoms, and another division would give other shares.", "caution": "Some of these results are doubtful; see the notes after them.", "zero_of_the_shifts": "The blank only adds HfO₂ to HfO₂, which should shift nothing, yet its vacuum step lies 0.26 ± 0.05 V from that of the stack with no layer, for an unknown cause. So the zero of these shifts is unsure by about that much, and those from the blank were mostly more negative than the measured ones. This layer's mean shift is negative from the blank and positive from the stack with no layer, so the calculation doesn't show which way it moves a threshold.", "threshold_shift_of_all_cells_V": {"mean": -0.177, "standard_error": 0.075, "cells": 128, "mean_from_the_stack_with_no_layer": 0.088}, "r2SCAN": {"vacuum_step_hafnia_less_silica_eV": -0.778, "slab_gap_eV": 3.887, "highest_filled_state_shares": {"O": 0.94, "Si": 0.0, "Hf": 0.06, "Ga": 0.0, "Nd": 0.0}, "lowest_empty_state_shares": {"O": 0.55, "Si": 0.03, "Hf": 0.12, "Ga": 0.28, "Nd": 0.03}, "threshold_shift_V": -0.806, "largest_force_left_eV_per_angstrom": 0.064, "dopants": {"Ga": {"effective_coordination_number": 4.04, "oxygen_bond_angstrom": 1.868, "share_of_its_oxygens_on_Si": 0.32, "share_of_its_oxygens_on_Hf": 0.53}, "Nd": {"effective_coordination_number": 6.19, "oxygen_bond_angstrom": 2.468, "share_of_its_oxygens_on_Si": 0.58, "share_of_its_oxygens_on_Hf": 0.5}}, "Si_O_Si_bridges": 41, "oxygens_on_one_Si": 13, "O_O_bonds": 0}, "structure_from_the_learned_potentials": {"cell_angstrom": [10.5, 10.5, 29.0], "elements": "O O Si O O O O Si O O O Si O O O Si O Si Si O O O O O O O Si O Si Si O O O Si O O Si O Si O Si O O O O Si O O Si O Si O O O O Si O O Si O O Si Si O O Si Si O Si Si O O O Hf O Hf O Hf Hf Hf Hf Hf O O O O O Hf O O O O O O O Hf O Hf O Hf O Hf O O Hf O Hf O Hf O O O Hf O O O O Hf O O O O O Hf O Hf Hf O O O Hf O Hf O O O O Hf O Hf O O O O Ga Nd O O O Ga O O O Ga Ga O O O O O Ga Nd O Ga", "tags": "01110110011110011111010011011001010100000110011000001100011110110000110111122212122222121112121122212221112212111122212212121121121111112222212111111111111111111111", "positions_angstrom": [[8.967, 6.445, 8.385], [2.287, 10.033, 18.069], [2.502, 2.897, 11.757], [5.027, 6.967, 9.746], [9.405, 0.626, 8.272], [7.407, 2.48, 15.166], [9.275, 4.924, 10.573], [9.169, 3.607, 6.516], [5.308, 5.463, 5.558], [5.507, 7.771, 12.166], [8.158, 1.264, 13.12], [8.667, 10.303, 12.596], [0.698, 0.303, 10.355], [7.286, 8.563, 8.149], [1.901, 3.538, 7.798], [2.02, 2.501, 14.532], [8.762, 0.004, 10.975], [2.048, 4.374, 9.164], [9.767, 10.353, 9.697], [2.904, 9.57, 9.982], [4.008, 9.13, 7.638], [3.626, 4.74, 9.378], [6.119, 5.39, 7.99], [0.86, 5.498, 9.059], [7.571, 9.126, 12.999], [7.856, 6.142, 12.55], [3.455, 10.267, 8.634], [3.761, 3.799, 12.234], [2.029, 10.279, 11.144], [6.698, 5.622, 6.438], [3.082, 10.198, 5.476], [5.545, 0.21, 11.558], [2.336, 0.606, 7.81], [7.715, 2.768, 13.578], [7.866, 4.524, 6.091], [1.506, 2.655, 12.98], [9.377, 0.523, 6.645], [7.292, 7.122, 6.083], [1.704, 3.716, 6.196], [3.676, 7.601, 5.343], [1.979, 0.696, 6.215], [1.941, 9.492, 12.491], [9.016, 7.136, 14.951], [3.804, 6.419, 7.522], [4.608, 0.813, 9.156], [2.117, 5.291, 16.114], [5.412, 2.702, 10.661], [8.884, 2.026, 6.192], [8.414, 7.812, 9.06], [9.402, 3.874, 8.102], [4.685, 5.792, 8.714], [0.396, 0.261, 6.067], [1.731, 3.45, 10.469], [1.973, 3.918, 15.268], [2.661, 4.949, 5.633], [9.754, 5.168, 9.006], [0.123, 4.007, 5.834], [10.493, 6.046, 12.713], [5.35, 3.837, 11.824], [5.878, 5.23, 11.282], [7.529, 7.396, 10.365], [7.172, 8.71, 6.515], [9.182, 5.257, 12.203], [3.087, 1.329, 11.288], [8.358, 9.813, 6.146], [4.127, 9.036, 6.022], [3.829, 6.07, 5.94], [2.122, 2.226, 5.639], [6.097, 6.864, 10.981], [4.774, 1.232, 10.679], [5.762, 9.239, 5.849], [9.698, 8.76, 9.346], [7.819, 4.416, 20.018], [7.5, 3.323, 18.343], [1.923, 2.414, 18.754], [3.943, 9.527, 22.123], [0.441, 5.646, 23.603], [2.19, 1.691, 23.226], [2.516, 0.121, 16.142], [7.438, 4.283, 22.133], [5.268, 2.255, 15.627], [2.191, 6.943, 23.231], [9.181, 5.694, 21.651], [7.443, 8.091, 23.657], [9.179, 0.443, 21.64], [0.441, 8.089, 23.653], [3.542, 4.432, 20.03], [0.44, 4.28, 22.128], [7.428, 9.227, 16.214], [2.16, 7.479, 18.096], [6.024, 2.026, 17.592], [5.694, 8.413, 21.842], [2.54, 4.881, 17.658], [2.19, 5.692, 21.647], [4.116, 6.929, 19.616], [3.957, 8.456, 18.289], [7.438, 2.838, 23.655], [7.44, 9.529, 22.123], [9.187, 3.167, 21.839], [0.507, 8.668, 18.289], [9.19, 8.413, 21.839], [0.44, 9.528, 22.124], [7.435, 0.396, 23.597], [0.414, 4.727, 19.927], [7.459, 8.536, 18.156], [0.451, 10.171, 19.871], [9.186, 1.693, 23.225], [5.689, 3.167, 21.841], [2.365, 0.806, 19.637], [5.692, 5.695, 21.649], [5.7, 9.667, 18.138], [3.689, 1.626, 16.926], [9.24, 5.883, 19.512], [9.058, 1.937, 17.932], [3.942, 0.393, 23.596], [2.192, 3.164, 21.836], [0.441, 2.836, 23.648], [9.048, 0.687, 19.505], [5.688, 0.444, 21.637], [3.941, 8.088, 23.653], [7.511, 9.774, 19.919], [2.191, 8.414, 21.839], [9.178, 9.81, 18.028], [5.692, 6.942, 23.236], [5.486, 7.291, 17.282], [3.803, 3.295, 18.359], [5.688, 1.689, 23.226], [7.277, 6.942, 19.443], [4.181, 1.834, 19.755], [0.432, 0.396, 23.596], [5.746, 0.648, 19.5], [7.359, 1.84, 19.834], [2.118, 5.908, 19.532], [3.831, 9.101, 16.201], [5.045, 4.161, 15.913], [9.319, 7.359, 17.824], [7.437, 5.646, 23.613], [9.189, 6.944, 23.235], [3.937, 2.836, 23.655], [3.941, 4.28, 22.13], [2.188, 0.441, 21.643], [0.704, 6.079, 15.999], [3.94, 5.646, 23.605], [5.974, 7.222, 14.772], [5.005, 6.046, 15.901], [0.7, 7.842, 13.958], [3.958, 9.764, 19.989], [8.746, 4.866, 17.588], [5.43, 10.266, 14.433], [5.702, 9.466, 12.815], [9.883, 9.869, 13.556], [0.362, 7.269, 19.797], [1.085, 1.411, 15.297], [9.41, 6.118, 16.403], [7.574, 7.349, 13.846], [0.74, 9.375, 16.173], [3.514, 1.835, 14.49], [8.836, 3.817, 13.04], [6.204, 3.242, 13.089], [5.664, 4.446, 18.554], [5.657, 8.91, 15.692], [9.234, 0.384, 15.832], [3.226, 6.268, 15.462], [5.695, 5.929, 19.675]]}, "structure_after_r2SCAN": {"cell_angstrom": [10.5, 10.5, 29.0], "elements": "O O Si O O O O Si O O O Si O O O Si O Si Si O O O O O O O Si O Si Si O O O Si O O Si O Si O Si O O O O Si O O Si O Si O O O O Si O O Si O O Si Si O O Si Si O Si Si O O O Hf O Hf O Hf Hf Hf Hf Hf O O O O O Hf O O O O O O O Hf O Hf O Hf O Hf O O Hf O Hf O Hf O O O Hf O O O O Hf O O O O O Hf O Hf Hf O O O Hf O Hf O O O O Hf O Hf O O O O Ga Nd O O O Ga O O O Ga Ga O O O O O Ga Nd O Ga", "tags": "01110110011110011111010011011001010100000110011000001100011110110000110111122212122222121112121122212221112212111122212212121121121111112222212111111111111111111111", "positions_angstrom": [[8.967, 6.445, 8.385], [2.561, 10.353, 17.866], [2.546, 2.955, 11.73], [5.01, 6.979, 9.733], [9.405, 0.626, 8.272], [7.585, 2.67, 15.12], [9.288, 4.949, 10.56], [9.169, 3.607, 6.516], [5.308, 5.463, 5.558], [5.496, 7.887, 12.11], [8.271, 1.366, 13.115], [8.748, 10.419, 12.54], [0.73, 0.302, 10.352], [7.286, 8.563, 8.149], [1.901, 3.538, 7.798], [2.134, 2.71, 14.488], [8.779, 0.142, 10.924], [2.05, 4.386, 9.154], [9.79, 10.376, 9.688], [2.92, 9.579, 9.988], [4.008, 9.13, 7.638], [3.629, 4.742, 9.368], [6.119, 5.39, 7.99], [0.86, 5.498, 9.059], [7.67, 9.221, 12.873], [7.959, 6.199, 12.57], [3.455, 10.267, 8.634], [3.814, 3.846, 12.203], [2.086, 10.35, 11.136], [6.698, 5.622, 6.438], [3.082, 10.198, 5.476], [5.606, 0.308, 11.541], [2.336, 0.606, 7.81], [7.842, 2.884, 13.524], [7.866, 4.524, 6.091], [1.551, 2.767, 12.957], [9.377, 0.523, 6.645], [7.292, 7.122, 6.083], [1.704, 3.716, 6.196], [3.676, 7.601, 5.343], [1.979, 0.696, 6.215], [2.083, 9.621, 12.517], [9.273, 7.403, 14.81], [3.804, 6.419, 7.522], [4.608, 0.813, 9.156], [2.402, 5.563, 15.917], [5.448, 2.773, 10.615], [8.884, 2.026, 6.192], [8.414, 7.812, 9.06], [9.402, 3.874, 8.102], [4.685, 5.792, 8.714], [0.396, 0.261, 6.067], [1.742, 3.461, 10.45], [2.178, 4.159, 15.136], [2.661, 4.949, 5.633], [9.754, 5.168, 9.006], [0.123, 4.007, 5.834], [10.612, 6.166, 12.6], [5.402, 3.887, 11.802], [5.914, 5.304, 11.318], [7.526, 7.411, 10.361], [7.172, 8.71, 6.515], [9.292, 5.357, 12.173], [3.126, 1.391, 11.259], [8.358, 9.813, 6.146], [4.127, 9.036, 6.022], [3.829, 6.07, 5.94], [2.122, 2.226, 5.639], [6.078, 6.932, 10.968], [4.818, 1.296, 10.65], [5.762, 9.239, 5.849], [9.687, 8.772, 9.378], [8.169, 4.807, 19.814], [7.812, 3.689, 18.16], [2.286, 2.812, 18.535], [4.307, 9.972, 21.908], [0.806, 6.091, 23.387], [2.554, 2.136, 23.011], [2.804, 0.325, 15.91], [7.803, 4.728, 21.918], [5.465, 2.447, 15.502], [2.556, 7.388, 23.016], [9.545, 6.138, 21.436], [7.807, 8.536, 23.442], [9.543, 0.888, 21.424], [0.805, 8.534, 23.438], [3.938, 4.842, 19.796], [0.805, 4.725, 21.913], [7.758, 9.488, 16.027], [2.5, 7.808, 17.909], [6.26, 2.409, 17.489], [6.058, 8.858, 21.627], [2.862, 5.232, 17.458], [2.554, 6.137, 21.432], [4.445, 7.345, 19.487], [4.267, 8.819, 18.134], [7.803, 3.283, 23.44], [7.805, 9.974, 21.908], [9.552, 3.612, 21.624], [0.853, 9.011, 18.104], [9.554, 8.858, 21.624], [0.804, 9.973, 21.909], [7.8, 0.841, 23.382], [0.766, 5.102, 19.721], [7.836, 8.913, 17.991], [0.793, 10.569, 19.675], [9.551, 2.137, 23.01], [6.053, 3.611, 21.626], [2.718, 1.194, 19.397], [6.056, 6.14, 21.434], [6.048, 10.007, 17.911], [4.019, 1.772, 16.819], [9.593, 6.248, 19.317], [9.317, 2.252, 17.667], [4.306, 0.838, 23.381], [2.557, 3.608, 21.621], [0.805, 3.281, 23.433], [9.398, 1.076, 19.284], [6.052, 0.888, 21.422], [4.306, 8.533, 23.438], [7.864, 10.186, 19.698], [2.555, 8.858, 21.624], [9.544, 10.156, 17.826], [6.057, 7.387, 23.02], [5.731, 7.572, 17.146], [4.18, 3.661, 18.148], [6.053, 2.134, 23.011], [7.624, 7.333, 19.249], [4.524, 2.242, 19.584], [0.797, 0.84, 23.38], [6.077, 1.048, 19.264], [7.708, 2.231, 19.642], [2.468, 6.271, 19.328], [4.094, 9.311, 16.047], [5.141, 4.348, 15.857], [9.666, 7.689, 17.635], [7.802, 6.091, 23.398], [9.554, 7.388, 23.02], [4.302, 3.28, 23.44], [4.305, 4.725, 21.914], [2.552, 0.886, 21.428], [1.007, 6.38, 15.788], [4.305, 6.09, 23.39], [6.219, 7.448, 14.681], [5.232, 6.29, 15.809], [0.862, 8.009, 13.842], [4.315, 10.192, 19.761], [9.082, 5.182, 17.412], [5.649, 10.493, 14.358], [5.79, 9.553, 12.788], [10.005, 9.991, 13.437], [0.699, 7.653, 19.616], [1.219, 1.669, 15.32], [9.729, 6.42, 16.247], [7.8, 7.518, 13.762], [1.043, 9.574, 15.947], [3.594, 1.958, 14.424], [8.967, 3.905, 12.99], [6.284, 3.284, 13.06], [6.034, 4.878, 18.315], [5.954, 9.146, 15.628], [9.552, 0.62, 15.668], [3.508, 6.485, 15.194], [6.023, 6.345, 19.451]]}, "notes_on_the_results": {"known_limit": "Where our DFT code holds a lanthanide's 4f shell in the core, it uses pslibrary's PAW files with an added f projector. That projector was set by agreement with VASP, so a repeat in VASP isn't wholly independent. "}, "run_times": ["melt and quench of 2 cells with the learned potential PET-MAD, 64 runs (164 atoms): 2,640 to 5,559 s each on 4 vCPUs (AMD EPYC, Intel Xeon).", "r²SCAN relaxation in our DFT code, 128 runs (164 atoms): 117 to 1,167 s each on 16 vCPUs (AMD EPYC, Intel Xeon).", "HSE06 single point in our DFT code, 4 runs (164 atoms): 481 to 775 s each on 16 vCPUs (AMD EPYC, Intel Xeon)."]}